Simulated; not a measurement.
{"formula": "Re2P", "space_group": "Pnma", "property": "relaxed structure and ground state", "method": {"name": "r²SCAN0", "program": "dft", "in_general": "The crystal is relaxed with density functional theory in a plane-wave PAW code, using r²SCAN0, a hybrid of r²SCAN with a quarter of exact exchange, with spin. DFT starts from a learned potential's guess (PET-MAD or PET-OMat) where that lies near the starting structure, and from the starting structure too where the guess goes far. A few collinear magnetic orders are tried wherever a moment survives, and the relaxation keeps the starting symmetry unless such an order lowers it. All this is at 0 K, for perfectly ordered crystals, without zero-point energy, spin–orbit coupling, a Hubbard U or long-range dispersion forces. Here r²SCAN relaxes each crystal first and searches its magnetic orders. r²SCAN0 then relaxes it again on a coarser k-mesh, and its energy is corrected to the usual mesh by the change that r²SCAN shows between the two. In HSE06, where we tested it, that leaves an error of about 2 meV per atom in an insulator, and up to 20 in a metal. Where both functionals give a crystal no moments and a gap of over 0.15 eV, and r²SCAN shows that the coarser mesh displaces its structure, that is corrected in the same way."}, "notes": ["r²SCAN0 began from r²SCAN's result, and ran on a coarser k-mesh. Its energy is corrected to the usual mesh by the change that r²SCAN shows between the two, which in a metal leaves it uncertain by 5 to 20 meV per atom."], "structure": {"cell": {"a": 5.482, "b": 2.921, "c": 9.989}, "sites": [["Re", "4c", 0.1477, 0.25, 0.2132], ["Re", "4c", 0.175, 0.25, 0.9354], ["P", "4c", 0.0993, 0.25, 0.6009]], "relaxed_in": "r²SCAN0", "starting_structure": "a measured one from the Crystallography Open Database", "before_relaxation": {"space_group": "Pnma", "cell": {"a": 5.54, "b": 2.939, "c": 10.04}, "sites": [["Re", "4c", 0.148, 0.25, 0.215], ["Re", "4c", 0.1705, 0.25, 0.9345], ["P", "4c", 0.105, 0.25, 0.61]]}}, "values": {"volume_Å3_per_atom": 13.33, "density_g_per_cm3": 16.75, "formation_energy_eV_per_atom": -0.422, "band_gap_eV": 0.0, "magnetic_order": "none"}, "measured": ["Measured at an unlisted temperature: a = 5.540 Å, b = 2.939 Å and c = 10.040 Å (Wyckoff, Crystal Structures, volume 1, 1963; COD 9009204). The relaxed volume is 2.1% smaller. In the measured cell, the relaxed fractional coordinates put every atom within 0.10 Å of its measured place."], "notes_on_the_results": {"notes": ["Relaxed Re₂P: space group Pnma, 12 atoms in the primitive cell, 13.33 Å³ per atom, 16.75 g/cm³", "Neighbours: Re1 has 4 P (2 at 2.31 and 2 at 2.72 Å, the nearest two 79° apart) and 9 Re at 2.73 to 2.92 Å. Re2 has 3 P (1 at 2.35 and 2 at 2.53 Å) and 9 Re at 2.73 to 2.92 Å [1 more P at 3.18 Å]. P has 7 Re at 2.31 to 2.72 Å and 2 P at 2.72 Å.", "Formation energy: −0.422 eV per atom, from hcp Re (space group P6_3/mmc) and black P (space group Cmce; measured enthalpies usually start from red P or else from white P, which lies higher).", "Magnetism: no moments. No lower state with moments came from a search in r²SCAN, or from a start with high spins in r²SCAN0.", "r²SCAN had relaxed the crystal to 13.64 Å³ per atom.", "Band gap (r²SCAN0): none, so it is a metal."]}, "run_times": {"this_calculation": ["r²SCAN single point, 7 runs (12 atoms): from 10 s (210 k-points, light settings) to 26 s (546 k-points) on 4 vCPUs (AMD EPYC), summing to 1.9 min.", "r²SCAN relaxation (12 atoms, 240 k-points, 7 steps): 9 s on 16 vCPUs (AMD EPYC).", "r²SCAN0 single point, 3 runs (12 atoms, 72 k-points): from 62 s to 5.5 min (spin-polarised) on 16 vCPUs (AMD EPYC), summing to 11 min.", "r²SCAN0 relaxation (12 atoms, 72 k-points, 7 steps): 6.7 min on 16 vCPUs (AMD EPYC).", "Together these used 4.8 vCPU-hours."]}}